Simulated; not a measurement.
{"material": "amorphous Al₅₉Si₂₆Zr₁₅ oxide", "family": "amorphous high-κ oxides", "design": {"base": "Al", "second": "Si", "second_percent": 26, "third": "Zr", "third_percent": 15, "fourth": null, "fourth_percent": 0, "nitrogen": 0}, "nominal_atomic_percent": {"Al": 21.81, "O": 63.03, "Si": 9.61, "Zr": 5.55}, "method": "One cell of this glass, which learned potentials quenched from the melt and DFT then relaxed. One cell's values scatter about the glass's. Springs kept the hot anions from pairing. So fast a quench leaves more disorder than a real glass has, and the composition may really crystallise or unmix. VASP then calculated the cells in r²SCAN+rVV10 at one k-point, without spin. A cell counts as relaxed if no force is over 0.15 eV/Å. A learned potential proposes how the ions follow a strain or a field, and directions in which it slides are pinned. That can leave one cell's modulus a fifth too high. The moduli are Voigt's averages, an upper bound. Neighbours are counted within 1.32 times the cation's usual distance to its three nearest anions, and their means are over the cations. The mean bond length averages each kind of bond's median. The formation energy is from the elements' crystals and molecules, whose runs had their own cutoff and k-meshes, with no correction. The electrons' responses are plain r²SCAN's. The spectrum is of independent electrons on a finer mesh, with the empty bands raised by HSE06's shift. Tauc's line is fitted where α is 30,000 to 200,000 per cm, and no gap is given where it ends well below the cells' lowest transitions. The index is at 633 nm, from ε∞ in a finite field, with that spectrum's dispersion.", "check_against_measurements": {"summary": "Against measurements on dense films and bulk glasses of oxides and oxynitrides, this method's mean error, and its root-mean-square error in a change, were: density 1% low and 5% (45 cases); Young's modulus 18% low and 21% (29 cases); index 1% high and 3% (34 cases); dielectric constant κ 3% low and 37% (76 cases); Tauc gap 13% low and 23% (31 cases, and 1 with no value). Over amorphous materials of all sorts, they were 1% high and 2% for 50 bond lengths, and 1% high and 13% for 53 coordination numbers. No formation energy or thermal conductivity was compared.", "properties": {"density": {"bar": "met", "least_change_taken_as_resolved": "12%"}, "Young's modulus": {"bar": "missed, with an error in a change of 21% (23% among films), against a bar of 11% and 64% for predicting no change", "least_change_taken_as_resolved": "26%"}, "refractive index": {"bar": "missed, with an error in a change of 4.1% among films, against a bar of 3.5% and 19% for predicting no change", "least_change_taken_as_resolved": "7%"}, "dielectric constant κ": {"bar": "missed, with an error in a change of 37% (45% among films), against a bar of 15% and 90% for predicting no change", "least_change_taken_as_resolved": "57%"}, "Tauc gap": {"bar": "missed, with an error in a change of 23%, against a bar of 9% and 39% for predicting no change", "least_change_taken_as_resolved": "26%"}, "mean bond length": {"bar": "missed, with an error in a change of 2.7% among films, against a bar of 2% and 22% for predicting no change", "least_change_taken_as_resolved": "4%"}, "mean coordination number": {"bar": "missed, with an error in a change of 13% (15% among films), against a bar of 10% and 69% for predicting no change", "least_change_taken_as_resolved": "17%"}}}, "atoms_in_the_cell": {"Al": 22, "O": 63, "Si": 9, "Zr": 6}, "density_g_per_cm3": 3.279, "youngs_modulus_gpa": 114.402, "mean_coordination": 4.514, "mean_bond_length_angstrom": 1.817, "formation_energy_ev_per_atom": -3.206, "bulk_modulus_gpa": 86.484, "shear_modulus_gpa": 44.705, "failures": [], "structure_from_the_learned_potential": {"cubic_cell_side_angstrom": 10.689, "positions_angstrom": {"Al": [[5.599, 9.756, 0.302], [2.444, 6.309, 0.179], [6.068, 6.683, 7.729], [2.219, 7.998, 5.221], [5.825, 1.174, 2.962], [7.305, 9.818, 3.983], [8.72, 1.013, 2.117], [1.082, 0.836, 10.079], [7.618, 7.578, 10.402], [10.663, 10.226, 4.087], [8.206, 4.567, 8.883], [3.543, 3.195, 3.249], [10.213, 4.123, 3.297], [5.869, 3.458, 8.048], [6.889, 9.516, 8.2], [9.353, 3.388, 6.17], [2.675, 6.236, 7.762], [6.626, 7.004, 2.373], [0.77, 4.149, 9.402], [3.917, 1.598, 0.792], [10.513, 8.508, 9.896], [8.884, 8.795, 1.615]], "O": [[5.848, 10.654, 4.144], [6.414, 5.113, 8.399], [8.757, 10.206, 4.925], [3.62, 8.903, 5.513], [8.684, 1.825, 6.577], [4.044, 9.196, 10.438], [2.456, 7.421, 1.494], [6.843, 7.868, 8.817], [7.467, 1.879, 2.947], [10.319, 0.839, 9.116], [10.334, 9.186, 2.485], [2.424, 7.295, 9.353], [6.203, 5.14, 1.613], [10.153, 1.065, 3.105], [3.168, 3.128, 4.99], [5.617, 9.598, 7.075], [0.401, 3.168, 6.134], [6.651, 10.484, 9.663], [3.662, 4.838, 2.45], [4.362, 7.246, 7.5], [5.204, 0.508, 1.364], [3.079, 9.433, 8.007], [4.683, 3.152, 0.692], [5.278, 2.846, 3.296], [2.755, 1.397, 7.269], [0.846, 1.17, 1.053], [8.576, 1.457, 0.49], [4.047, 5.627, 10.646], [1.643, 7.088, 6.572], [7.925, 10.109, 2.304], [7.362, 8.088, 3.868], [8.963, 3.812, 4.508], [8.888, 8.967, 10.51], [1.656, 2.677, 9.213], [2.495, 6.733, 4.001], [7.418, 2.906, 8.785], [0.897, 8.714, 4.419], [3.444, 4.774, 7.139], [0.043, 7.343, 0.535], [10.118, 7.804, 8.357], [1.196, 5.028, 0.195], [8.309, 5.993, 10.001], [4.965, 7.148, 2.927], [3.044, 0.985, 10.028], [1.307, 9.594, 9.948], [9.752, 4.036, 9.803], [7.268, 5.758, 3.859], [8.332, 7.067, 1.595], [0.066, 0.254, 5.972], [1.6, 0.624, 3.909], [6.388, 8.251, 0.871], [4.541, 5.305, 4.787], [0.958, 3.127, 3.174], [9.072, 4.762, 7.291], [10.685, 5.733, 2.74], [5.556, 3.421, 6.322], [9.337, 6.86, 5.348], [4.501, 2.722, 8.789], [8.946, 4.039, 1.976], [8.386, 10.24, 7.586], [6.869, 6.935, 6.234], [2.891, 1.93, 2.215], [1.101, 5.33, 8.178]], "Si": [[1.119, 1.578, 2.59], [2.793, 8.927, 9.511], [3.091, 2.033, 8.704], [9.138, 0.301, 6.327], [4.216, 8.866, 6.981], [4.728, 4.695, 1.038], [7.774, 6.887, 4.941], [3.932, 6.149, 3.541], [4.193, 4.143, 5.878]], "Zr": [[10.396, 6.455, 7.057], [0.901, 7.521, 2.613], [9.784, 5.492, 0.707], [8.396, 1.152, 9.342], [7.224, 3.887, 3.112], [1.589, 1.743, 5.719]]}}, "structure_relaxed_by_dft": {"cubic_cell_side_angstrom": 10.675, "positions_angstrom": {"Al": [[5.593, 9.746, 0.318], [2.435, 6.296, 0.178], [6.057, 6.677, 7.718], [2.207, 7.99, 5.214], [5.802, 1.178, 2.968], [7.293, 9.812, 3.98], [8.707, 1.024, 2.116], [1.082, 0.823, 10.061], [7.611, 7.565, 10.389], [10.645, 10.213, 4.08], [8.193, 4.562, 8.873], [3.518, 3.199, 3.236], [10.2, 4.117, 3.302], [5.867, 3.45, 8.028], [6.878, 9.508, 8.201], [9.337, 3.385, 6.168], [2.68, 6.228, 7.761], [6.624, 6.987, 2.371], [0.764, 4.131, 9.388], [3.91, 1.592, 0.783], [10.502, 8.496, 9.888], [8.864, 8.785, 1.62]], "O": [[5.839, 10.647, 4.152], [6.407, 5.105, 8.379], [8.747, 10.196, 4.921], [3.612, 8.891, 5.5], [8.667, 1.823, 6.577], [4.049, 9.181, 10.423], [2.468, 7.411, 1.49], [6.834, 7.857, 8.808], [7.45, 1.875, 2.952], [10.311, 0.834, 9.088], [10.32, 9.185, 2.475], [2.42, 7.283, 9.339], [6.195, 5.14, 1.606], [10.135, 1.079, 3.11], [3.154, 3.144, 4.978], [5.608, 9.602, 7.076], [0.399, 3.182, 6.121], [6.643, 10.471, 9.669], [3.654, 4.843, 2.435], [4.357, 7.243, 7.494], [5.192, 0.506, 1.373], [3.066, 9.427, 7.996], [4.677, 3.143, 0.682], [5.255, 2.85, 3.292], [2.746, 1.385, 7.248], [0.833, 1.16, 1.047], [8.571, 1.471, 0.49], [4.038, 5.614, 10.611], [1.652, 7.076, 6.568], [7.912, 10.107, 2.3], [7.369, 8.083, 3.86], [8.939, 3.806, 4.506], [8.878, 8.954, 10.501], [1.657, 2.665, 9.199], [2.482, 6.726, 3.994], [7.41, 2.903, 8.777], [0.882, 8.702, 4.42], [3.457, 4.769, 7.143], [0.053, 7.33, 0.536], [10.111, 7.79, 8.352], [1.198, 5.008, 0.195], [8.292, 5.977, 9.995], [4.966, 7.147, 2.926], [3.037, 0.97, 10.01], [1.307, 9.578, 9.945], [9.734, 4.023, 9.789], [7.256, 5.754, 3.851], [8.332, 7.052, 1.593], [0.07, 0.26, 5.97], [1.601, 0.605, 3.891], [6.388, 8.239, 0.876], [4.531, 5.311, 4.78], [0.968, 3.123, 3.181], [9.059, 4.753, 7.286], [0.004, 5.722, 2.745], [5.557, 3.412, 6.299], [9.337, 6.839, 5.33], [4.506, 2.698, 8.764], [8.938, 4.026, 1.976], [8.375, 10.219, 7.585], [6.862, 6.938, 6.227], [2.881, 1.925, 2.204], [1.104, 5.316, 8.171]], "Si": [[1.117, 1.57, 2.581], [2.79, 8.913, 9.503], [3.091, 2.02, 8.684], [9.13, 0.298, 6.329], [4.209, 8.864, 6.97], [4.72, 4.689, 1.027], [7.769, 6.88, 4.934], [3.923, 6.152, 3.53], [4.189, 4.141, 5.866]], "Zr": [[10.395, 6.443, 7.047], [0.903, 7.519, 2.606], [9.773, 5.477, 0.71], [8.387, 1.151, 9.331], [7.207, 3.879, 3.111], [1.586, 1.748, 5.698]]}}, "run_times": ["melt and quench on the learned potential PET-MAD-S 1.6 (with VASP's single points, to correct its pressure), 6 runs (100 to 103 atoms): 5,794 to 6,990 s each on 4 vCPUs (AMD EPYC, Intel Xeon).", "r²SCAN+rVV10 relaxation in VASP, 6 runs (100 to 103 atoms): 256 to 338 s each on 16 vCPUs (AMD EPYC, Intel Xeon).", "r²SCAN response to a field in VASP, 4 runs (100 to 103 atoms): 461 to 1,028 s each on 16 vCPUs (AMD EPYC, Intel Xeon).", "r²SCAN+rVV10 force constants in VASP, 4 runs (100 to 103 atoms): 393 to 672 s each on 16 vCPUs (AMD EPYC).", "r²SCAN+rVV10 elastic constants in VASP, 6 runs (100 to 103 atoms): 637 to 1,025 s each on 16 vCPUs (AMD EPYC, Intel Xeon).", "HSE06 levels in VASP, 4 runs (100 to 103 atoms): 137 to 167 s each on 16 vCPUs (AMD EPYC).", "r²SCAN optical spectrum in VASP, 4 runs (100 to 103 atoms): 343 to 718 s each on 16 vCPUs (AMD EPYC, Intel Xeon)."]}